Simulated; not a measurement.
{"film": "amorphous Ga–Zn oxide (Ga:Zn = 1:2)", "defect": "an oxygen vacancy", "method": "Plane-wave PAW DFT in VASP 6.6.1, with the potentials In_d, Ga_d_GW, Zn, O and H, at 450 eV, in a periodic amorphous cell of about 72 metal atoms, made self-consistent at the one k-point (¼, ¼, ¼). Each run begins with a rough one in PBEsol, which in a charged cell gives a BRMIX warning, as it starts from neutral atoms. Every run is a single point at a structure that r²SCAN relaxed in our DFT code, in a cell that a learned potential had quenched. A defect's structure is a minimum from a search about one site. It needn't be the lowest there, nor its charge the stable one. The cell has one defect for about 100 O, and a uniform background cancels any charge. Its O are matched to the perfect film's by the least movement, which also names any vacant site, and a distance from the defect is from the nearest of that site and its H. The O K edge is the absorption of X-rays by one O's 1s electron, in the dipole approximation, as the mean of three polarisations. The cell is made self-consistent, without spin, with a whole 1s electron or half of one taken from that O and from the cell, in the meta-GGA r²SCAN or LAK. With that density held, the empty levels are found at four special k-points. A line's energy is its level, plus the cost in total energy of the whole hole in the same functional, plus one constant for each method, which puts crystalline ZnO's highest peak at 537.6 eV, the median of seven published spectra, which span 1.1 eV. Lines are Gaussians, 1 eV wide at half height, and there are no vibrations or excitations of a second electron. Everything is for 528 to 548 eV. The edge is where the cross-section first reaches 0.25 Mb, the mean energy is weighted by it, and a peak is a maximum that stands out by 3% of the highest. An initial-state shift is the depth of r²SCAN's 1s level with no hole, less the mean in the perfect cell. For that, the levels of the half of the atoms that lie furthest from the defect are aligned with the perfect cell's. The O is the hydroxyl's, or at a vacancy the one within 4 Å whose level the vacancy changes most, up or down. It's compared with the O at the same site of the perfect film. A film's spectrum would be the mean over all its O. In, Ga and Zn count as bonded to O within 2.65, 2.35 and 2.5 Å, and to H within 2.45, 2.2 and 2.25, and H to O within 1.3.", "film's_making": "The film is modelled by 7 cubic, periodic and stoichiometric cells of 156 atoms, with no surface and no hydrogen of their own. A learned potential cooled each from a melt, at 30 K/ps from 1,900 to 700 K, at no pressure. Most compositions were cooled more slowly, but those like this one then tend to crystallise. 1 more of this film's cells was dropped for beginning to crystallise. r²SCAN relaxed the cells to zero pressure, though a cube keeps a shear stress of about 1 GPa, and aged them: it put a vacancy (neutral, and +2) or a proton at each O, or a hydride beside each metal atom, relaxed, undid that and relaxed again, and kept any form that was over 0.04 eV lower with no O–O or metal–metal bond. A wider search can still find lower ones. A sputtered or ALD film isn't made so, and its structure may differ.", "known_errors": "At three sites in r²SCAN with a whole hole, a 3×3×3 mesh in place of the four k-points changed the cross-section by 1% on average, and moved the edge and peaks by at most 0.1 eV, though a faint peak can come or go. No larger cell was tried, and no second code has repeated a spectrum.", "lab_check": "Six measured peaks of crystalline β-Ga₂O₃, In₂O₃ and Mg(OH)₂ were compared with our nearest ones. On the scale that we had fixed beforehand, from the highest peaks of ZnO and MgO, r²SCAN's with a whole hole were 1.0 eV off on average, or 30% of the peaks' spacing, which misses our bar of 15%. That matched different peaks of MgO, so after seeing the spectra we set the scale here on ZnO alone. On it the miss is 0.5 eV (15%) with a whole hole in either functional, which is no fresh test. Half a hole does as well on the oxides, but gives no separate first peak in the hydroxide. The heights weren't checked, and we found no measured spectrum of a film like these or of a defect.", "series": "O K edges: oxygen vacancies in amorphous Ga–Zn oxide (Ga:Zn = 1:2)", "cell": {"name": "cell 4, site 120", "atoms_with_no_defect": "Ga24 Zn48 O84", "side_Å": 12.56, "film's_density_g/cm³": 5.14}, "charge": "0", "metals_about_the_vacant_site_in_the_perfect_film": "Zn4", "atoms_within_4_Å_of_the_defect_or_described_below,_by_their_numbers_in_this_cell,_xyz_in_Å": "the vacant site: 0.00 0.00 0.00; Zn 39: -0.87 -1.03 0.68; Zn 29: 1.52 -0.48 -0.19; Zn 44: 0.22 1.41 1.26; Zn 26: -0.47 -1.04 -1.91; O 92: 2.16 0.05 1.64; O 106: -1.58 -2.21 -0.75; O 78: -1.75 2.15 0.56; O 136: 1.29 -1.84 -1.76; Zn 63: 1.05 -1.44 2.53; O 150: -2.84 -0.70 1.04; O 79: -0.83 -1.95 2.48; O 130: 1.55 2.78 0.68; Zn 64: -2.07 2.07 -1.50; O 96: 3.07 0.36 -1.18; O 147: 1.79 -2.62 0.98; O 148: -0.31 2.53 -2.21; O 103: -1.50 -0.03 -3.11; Ga 12: -3.26 1.09 0.86; O 114: 0.23 1.60 3.20; Zn 45: 3.24 2.05 -0.01; Zn 59: 1.03 3.47 -1.30; O 141: -3.61 0.93 -1.08; Zn 65: -3.61 -1.66 -0.46", "O": "atom 79", "is": "the most changed O within 4 Å", "neighbours_(and_how_many_O_each_metal_has)": "Zn at 1.95 Å (4 O), Zn at 1.98 Å (4 O), Zn at 2.01 Å (4 O), Zn at 2.02 Å (3 O)", "from_the_defect_Å": 3.26, "in_the_perfect_film": "Zn at 1.90 Å (4 O), Zn at 1.98 Å (4 O), Zn at 1.98 Å (4 O), Zn at 2.03 Å (4 O)", "moved_from_there_Å": 0.17, "initial-state_shift_in_r²SCAN_eV": 0.01, "of_which_the_change_from_the_perfect_film_eV": -0.21, "absorption_in_the_perfect_film": {"cross-section_in_Mb_at_every_0.5_eV_from_528_eV": {"r²SCAN, whole hole": "0.00 0.00 0.00 0.00 0.00 0.00 0.02 0.07 0.17 0.33 0.54 0.78 0.95 1.09 1.16 1.10 1.03 0.95 0.83 0.75 0.69 0.65 0.57 0.52 0.49 0.44 0.42 0.43 0.45 0.47 0.45 0.40 0.36 0.32 0.33 0.36 0.35 0.32 0.33 0.32 0.30", "r²SCAN, half a hole": "0.00 0.00 0.00 0.00 0.00 0.01 0.05 0.11 0.21 0.34 0.51 0.67 0.81 0.97 1.08 1.14 1.22 1.21 1.10 0.99 0.90 0.82 0.75 0.71 0.63 0.57 0.56 0.56 0.58 0.59 0.56 0.49 0.43 0.41 0.42 0.40 0.37 0.38 0.37 0.34 0.36", "LAK, whole hole": "0.00 0.00 0.00 0.00 0.00 0.01 0.03 0.09 0.19 0.36 0.59 0.81 0.98 1.08 1.13 1.06 0.97 0.87 0.77 0.71 0.66 0.61 0.53 0.50 0.48 0.42 0.40 0.42 0.43 0.46 0.43 0.37 0.34 0.31 0.32 0.35 0.35 0.32 0.32 0.31 0.30"}, "peaks_in_eV_(and_Mb)": {"r²SCAN, whole hole": "535.0 (1.16), 542.6 (0.47), 545.6 (0.36)", "r²SCAN, half a hole": "536.2 (1.24), 542.4 (0.59)", "LAK, whole hole": "534.9 (1.13), 542.5 (0.46), 545.7 (0.36)"}, "edge_eV": {"r²SCAN, whole hole": 532.28, "r²SCAN, half a hole": 532.17, "LAK, whole hole": 532.19}, "mean_energy_eV": {"r²SCAN, whole hole": 538.49, "r²SCAN, half a hole": 538.76, "LAK, whole hole": 538.41}}, "absorption_with_the_defect": {"cross-section_in_Mb_at_every_0.5_eV_from_528_eV": {"r²SCAN, whole hole": "0.00 0.00 0.00 0.00 0.00 0.01 0.04 0.12 0.29 0.51 0.64 0.70 0.81 0.96 1.02 1.00 0.97 0.85 0.79 0.74 0.71 0.70 0.64 0.59 0.54 0.47 0.43 0.41 0.44 0.50 0.50 0.44 0.36 0.32 0.31 0.30 0.29 0.29 0.30 0.30 0.31", "r²SCAN, half a hole": "0.00 0.00 0.00 0.00 0.01 0.04 0.09 0.20 0.38 0.51 0.58 0.63 0.73 0.90 1.01 1.11 1.13 1.09 1.00 0.85 0.84 0.85 0.83 0.80 0.74 0.64 0.54 0.51 0.57 0.64 0.61 0.52 0.45 0.41 0.38 0.34 0.33 0.34 0.33 0.33 0.37", "LAK, whole hole": "0.00 0.00 0.00 0.00 0.00 0.01 0.05 0.15 0.34 0.54 0.64 0.71 0.83 0.96 0.99 0.97 0.90 0.78 0.74 0.70 0.70 0.67 0.61 0.57 0.51 0.44 0.41 0.40 0.43 0.49 0.48 0.41 0.34 0.31 0.30 0.30 0.29 0.28 0.29 0.29 0.32"}, "peaks_in_eV_(and_Mb)": {"r²SCAN, whole hole": "535.0 (1.02), 542.7 (0.51)", "r²SCAN, half a hole": "535.8 (1.14), 542.6 (0.64)", "LAK, whole hole": "534.9 (0.99), 542.7 (0.49)"}, "edge_eV": {"r²SCAN, whole hole": 531.9, "r²SCAN, half a hole": 531.65, "LAK, whole hole": 531.79}, "mean_energy_eV": {"r²SCAN, whole hole": 538.43, "r²SCAN, half a hole": 538.64, "LAK, whole hole": 538.36}}, "change_from_the_perfect_film_eV": {"edge": {"r²SCAN, whole hole": -0.38, "r²SCAN, half a hole": -0.52, "LAK, whole hole": -0.4}, "mean energy": {"r²SCAN, whole hole": -0.06, "r²SCAN, half a hole": -0.12, "LAK, whole hole": -0.05}}, "run_times": ["r²SCAN ground state, with core levels and field gradients, in VASP, 2 runs (155 to 156 atoms): 521 to 646 s each on 16 vCPUs (AMD EPYC, Intel Xeon).", "r²SCAN single point with a core hole, and its absorption at that density, in VASP, 2 runs (155 to 156 atoms): 1,609 to 1,983 s each on 16 vCPUs (AMD EPYC, Intel Xeon).", "r²SCAN single point with half a core hole, and its absorption at that density, in VASP, 2 runs (155 to 156 atoms): 1,777 to 1,816 s each on 16 vCPUs (AMD EPYC, Intel Xeon).", "LAK single point with a core hole, and its absorption at that density, in VASP, 2 runs (155 to 156 atoms): 1,733 to 1,734 s each on 16 vCPUs (AMD EPYC, Intel Xeon).", "LAK ground state, with core levels and field gradients, in VASP, 2 runs (155 to 156 atoms): 581 to 656 s each on 16 vCPUs (AMD EPYC)."]}